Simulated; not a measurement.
{"formula": "CoGe2", "space_group": "I4/mcm", "property": "shifts of the vibrations at Γ with pressure", "method": {"name": "harmonic modes at Γ, from force constants by displacements in r²SCAN, in cells with 2% less and more volume, with the shape and atoms relaxed, in the same magnetic order", "program": "The DFT code, with our own scripts for the modes and their slopes", "known_error": "In our only test on a metal, Sb, the slope was nearly twice the measured one, while in 14 insulators without moments, half of 62 measured slopes, all under 10 cm⁻¹ per GPa, were met within 0.4."}, "notes": ["A Grüneisen parameter is −d ln ν/d ln V, and a slope is that times the frequency over the bulk modulus, both at zero pressure and 0 K.", "In our tests, two codes' Grüneisen parameters differed by up to 0.15 for lines above 170 cm⁻¹, and mostly by up to 0.4 for those from 90 to 150, and none under 90 was compared. For a line near 90 cm⁻¹ that pressure softens fast, they were −5.9 and −4.4.", "In our tests on 20 non-magnetic metals in r²SCAN, 1.5 times the k-points along each axis changed the highest line's Grüneisen parameter by 3% or less in 18, and by 10 and 14% in the other two.", "The k-points can move a metal's low modes far: in our tests a denser mesh raised one by half in one metal, and made a large imaginary one real in another.", "The remaining notes are on the crystal's structure and ground state.", "r²SCAN puts the magnetic metals Cr, Fe and Co too low in energy beside many of their compounds, so one that has been made can seem unstable, most of all where that element is among its competing phases."], "caution": "Some of these results are doubtful; see the notes after them.", "structure": {"cell": {"a": 5.712, "c": 5.04}, "sites": [["Co", "4a", 0, 0, 0.25], ["Ge", "8h", 0.1594, 0.6594, 0]], "relaxed_in": "r²SCAN", "starting_structure": "a calculated one from the Alexandria database"}, "values": {"highest_mode_slope_cm-1_per_GPa": 4.7, "highest_mode_gruneisen_parameter": 2.06, "least_gruneisen_parameter_of_modes_from_50_cm-1": 1.0, "modes": [{"frequency_cm-1": 125, "symmetry": "B1u", "allowed_in": "neither Raman nor infrared", "gruneisen_parameter": 2.8, "slope_cm-1_per_GPa": 2.5, "kinetic_energy_and_motion": "Ge 100%"}, {"frequency_cm-1": 128, "symmetry": "Eg", "allowed_in": "Raman", "gruneisen_parameter": 1.0, "slope_cm-1_per_GPa": 0.9, "kinetic_energy_and_motion": "Co 60%, Ge 40%"}, {"frequency_cm-1": 152, "symmetry": "Eu", "allowed_in": "infrared", "gruneisen_parameter": 1.5, "slope_cm-1_per_GPa": 1.6, "kinetic_energy_and_motion": "Ge 85%, Co 15%; stretches Ge–Ge"}, {"frequency_cm-1": 153, "symmetry": "B1g", "allowed_in": "Raman", "gruneisen_parameter": 2.3, "slope_cm-1_per_GPa": 2.5, "kinetic_energy_and_motion": "Ge 100%"}, {"frequency_cm-1": 160, "symmetry": "A2u", "allowed_in": "infrared", "gruneisen_parameter": 2.3, "slope_cm-1_per_GPa": 2.6, "kinetic_energy_and_motion": "Co 71%, Ge 29%; stretches Co–Ge"}, {"frequency_cm-1": 178, "symmetry": "A2g", "allowed_in": "neither Raman nor infrared", "gruneisen_parameter": 1.48, "slope_cm-1_per_GPa": 1.9, "kinetic_energy_and_motion": "Ge 93%; stretches Ge–Ge"}, {"frequency_cm-1": 181, "symmetry": "Eg", "allowed_in": "Raman", "gruneisen_parameter": 2.52, "slope_cm-1_per_GPa": 3.2, "kinetic_energy_and_motion": "Ge 60%, Co 40%; stretches Co–Ge"}, {"frequency_cm-1": 207, "symmetry": "A1g", "allowed_in": "Raman", "gruneisen_parameter": 2.07, "slope_cm-1_per_GPa": 3.0, "kinetic_energy_and_motion": "Ge 100%; stretches Ge–Ge"}, {"frequency_cm-1": 231, "symmetry": "B2g", "allowed_in": "Raman", "gruneisen_parameter": 1.84, "slope_cm-1_per_GPa": 3.0, "kinetic_energy_and_motion": "Ge 100%; stretches Ge–Ge"}, {"frequency_cm-1": 236, "symmetry": "Eu", "allowed_in": "infrared", "gruneisen_parameter": 2.5, "slope_cm-1_per_GPa": 4.2, "kinetic_energy_and_motion": "Co 56%, Ge 44%; stretches Co–Ge"}, {"frequency_cm-1": 323, "symmetry": "A2g", "allowed_in": "neither Raman nor infrared", "gruneisen_parameter": 2.06, "slope_cm-1_per_GPa": 4.7, "kinetic_energy_and_motion": "Co 93%; stretches Co–Ge"}], "bulk_modulus_GPa": 141, "percent_change_of_axes_for_1_percent_of_volume": {"a": 0.31, "c": 0.38}}, "ground_state": {"method": "r²SCAN", "program": "dft", "energy_above_hull_meV_per_atom": 130, "magnetic_order": "antiferromagnetic", "kind_of_order_is_decided_in_this_method": false}, "notes_on_the_results": {"notes": ["If it's really a metal, free electrons largely hide the infrared lines.", "A separate calculation of its harmonic spectrum, by frozen waves, found no imaginary mode at its own wavevectors.", "The remaining notes are on the crystal's structure and ground state.", "Another structure of this formula, one from the Materials Project in space group Cmce, lies 71 meV per atom below the crystal.", "The magnetic order is undecided, since the lowest states are too close to rank with confidence. DFT often gives a metal weak moments that the real one lacks, so this one's may not be real."]}, "run_times": {"this_property": ["r²SCAN relaxation in a fixed cell, 5 runs (12 atoms, 504 k-points, spin-polarised): from 11 s (1 step) to 19 s (3 steps) on 16 vCPUs (AMD EPYC), summing to 79 s.", "r²SCAN finite-difference Γ-point phonons with their ground state, 3 runs (12 atoms, 504 k-points, spin-polarised): 14 to 43 min each on 16 vCPUs (Intel Xeon), summing to 72 min.", "Together these used 19 vCPU-hours."]}}